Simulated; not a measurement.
{"formula": "MoNiIr", "space_group": "Imm2", "property": "optical response and colour of a metal", "method": {"name": "r²SCAN", "program": "dft", "known_error": "In our tests on 21 metals, its reflectance near 633 nm missed the measured one by 4 percentage points in the median, but by 19 to 28 in copper, TiN and AuAl₂, and in an earlier test by 38 in VN."}, "notes": ["The spectrum is that of independent particles, without local fields or spin–orbit coupling. The free electrons' damping isn't calculated, but taken as 0.1 eV. The transitions between bands are smeared by 0.1 eV, and their lifetimes, which would smooth peaks and dips, are left out.", "A reflectance is a flat surface's at normal incidence, and the colour is that of its mirror reflection in daylight. They and ε are means over polarisations. The film is free-standing and has that mean ε, and the sunlight is AM1.5G. The sphere is far smaller than the wavelength, and a value for a range is a mean over photon energy. The dip is the lowest clear local minimum from 390 to 750 nm, and its place is only rough.", "The lowest plasmon is taken as the first energy at which ε₁ rises through zero with an ε₂ under 2, or under 5 if that zero is sharp. The strongest peak of energy loss can lie far higher. Over 8 eV ε₁ often grazes zero, so the plasmon can be many eV wide, and another zero could have counted. Its energy hasn't been tested against measurement."], "values": {"unscreened_plasma_energy_of_free_electrons_eV": 5.67, "least_unscreened_plasma_energy_over_polarisations_eV": 3.78, "polarisation_of_plasmon_and_onset": "along a", "lowest_plasmon_eV": 12.87, "interband_onset_eV": null, "reflectance_percent": {"450 nm": 63, "550 nm": 62, "633 nm": 64, "650 nm": 65}, "permittivity_at_633_nm": {"ε1": -0.48, "ε2": 39}, "dip_in_reflectance": {"wavelength_nm": 480, "reflectance_percent": 62}, "interband_ε2": {"0.5 eV": 47, "0.75 eV": 57, "1 eV": 53, "1.25 eV": 41, "1.5 eV": 47, "2 eV": 38, "3 eV": 30, "5 eV": 11}, "plasmonic_quality_−ε1/ε2_at_633_nm": 0.01, "colour_CIELAB": {"L*": 83, "a*": 1, "b*": 0, "C*": 1}, "sunlight_absorbed_by_an_opaque_piece_percent": 34, "daylight_through_a_10_nm_film_percent": 11, "width_of_hyperbolic_range_eV": 0.0, "absorption_of_a_small_sphere_in_water_um2_per_um3": {"400 to 700 nm": 7.8, "700 to 1350 nm": 2.8}, "mean_interband_ε2_from_800_to_2500_nm": 50}, "structure": {"cell": {"a": 2.708, "b": 3.738, "c": 7.957}, "sites": [["Mo", "2a", 0, 0, 0], ["Ni", "2a", 0, 0, 0.3339], ["Ir", "2a", 0, 0, 0.6701]], "relaxed_in": "r²SCAN", "starting_structure": "a calculated one from the Alexandria database"}, "ground_state": {"method": "r²SCAN", "program": "dft", "energy_above_hull_meV_per_atom": 37, "magnetic_order": "none"}, "notes_on_the_results": {"notes": ["The free electrons' plasma energy is 5.67 eV (7.4 along a, 5.3 along b and 3.8 along c). The plasmon is given for light polarised along a, where the crystal conducts best. With the transitions between bands, the lowest plasmon lies at 12.87 eV, where that polarisation's ε₁ rises through zero and ε₂, with the free electrons' part, is 2.0.", "Up to 8 eV, the mean ε₂ of the transitions between bands has a local peak of 59 at 0.8 eV. For light polarised along a, the ε₂ of the transitions between bands is already over 1 at 0.3 eV, the lowest energy that is looked at, so no onset is given. A clear window, in which it stays under 1 just above the plasmon, is looked for only where the plasmon lies under 5 eV.", "At 633 nm, by axis, ε is −4.2 + 31i along a, −0.15 + 40i along b and 2.9 + 47i along c. Depending on the polarisation, it reflects 63% along a, 64% along b and 66% along c, a contrast of 3 points.", "The absorption of a small sphere of it in water has no strong, clear peak between 0.5 and 5 eV, but rises to 46 μm² per μm³ by 5 eV. The sphere's plasmon needs ε₁ near −3.5 and a small ε₂.", "From 0.41 eV to 2.70 eV, ε₁ is negative for one polarisation and positive for another. But to count as hyperbolic it has to be larger in size than ε₂ in both, and no such range is 0.05 eV wide. Within that stretch it comes nearest at 0.67 eV, where ε is −67 + 62i along a, −1.3 + 72i along b and 35 + 58i along c."]}, "run_times": {"this_property": ["r²SCAN single point with independent-particle optics (3 atoms, 1,536 k-points, 768-point k-mesh for the optics, 55 bands, k·p interpolation between the k-points): 42 s on 4 vCPUs (AMD EPYC)."]}}